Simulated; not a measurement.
{"formula": "BaSr2F6", "space_group": "I4/mmm", "property": "point defect", "of": {"defect": "interstitial Ba"}, "method": {"name": "HSE06 supercell at one k-point, with the atoms held where r²SCAN left them after a search in PBEsol, and corrected for its size", "program": "VASP 6.6.1, with our DFT code for the band gap and the permittivities, and pydefect 0.10.1 for the correction"}, "notes": ["Each charge's spin was chosen at a k-point that splits degenerate levels, and in PBEsol unless another came close there, so a higher one may be the true one. Only its likeliest places were calculated, so a lower one may have been missed. Only the nearest neighbours are listed, so longer bonds may be left out.", "The remaining notes are on the crystal's structure and ground state.", "The gap of a halide in r²SCAN is typically 25 to 35% too narrow, by our tests."], "caution": "Some of these results are doubtful; see the notes after them.", "values": {"host_band_gap_eV": 8.66, "stable_charges": [2, 1, 0], "further_charges_may_be_stable": true, "transition_levels": [{"charges": "+2/+1", "above_valence_band_eV": 7.28, "below_conduction_band_eV": 1.39}, {"charges": "+1/0", "above_valence_band_eV": 7.95, "below_conduction_band_eV": 0.71}]}, "structure": {"cell": {"a": 4.177, "c": 17.895}, "sites": [["Ba", "2a", 0, 0, 0], ["Sr", "4e", 0, 0, 0.3295], ["F", "4d", 0, 0.5, 0.25], ["F", "8g", 0, 0.5, 0.0904]], "relaxed_in": "r²SCAN", "starting_structure": "a calculated one from the Alexandria database"}, "ground_state": {"method": "r²SCAN", "program": "our DFT code", "energy_above_hull_meV_per_atom": 14, "magnetic_order": "none"}, "notes_on_the_results": {"notes": ["Charges from +2 to −4 were calculated, in a supercell of 81 atoms whose images lie 12.5 Å apart. There, at one mean-value k-point, away from Γ, VASP relaxed 18 defect structures with PBEsol, and then, with r²SCAN, the best at each charge that the defect held. A relaxation stops, often at its first step in the second functional, once it is predicted to gain under 4 meV more in the first or 8 meV in the second, and that gain is counted. One that runs out of steps may have up to 50 meV left. The size correction (after Kumagai and Oba) uses a static permittivity of 7.1.", "VASP then ran HSE06 on seven of the defect's structures and on the perfect cell, with the atoms held. Those are the states that were stable in r²SCAN or might become so, and the hybrid hasn't tested any other charge. The valence-band top is the perfect cell's highest level, moved by r²SCAN's step from its k-point to the true top, and the gap of 8.7 eV is HSE06's by our DFT code.", "The study in r²SCAN has these doubts. At a charge of −2, but for the move of the conduction-band bottom to HSE06's, electrons are bound hardly more deeply than in the perfect crystal, if at all, and may lie on the host. So that charge isn't counted. A charge more negative than 0 would be unusual for this defect, and isn't counted. By this method an electron also traps itself in the perfect crystal, by perhaps 0.64 eV, so no more than the rest of its depth binds it to the defect. Whether a charge more negative than +1 is stable isn't known, since that turns on an energy that this method can't give. The hybrid ran only on its structures, so a level beside a charge of −1 and −2 isn't settled here either.", "As the Fermi level rises through the gap, the defect's charge seems to go from +2 to +1, then 0, then −1, then −2. (+2/+1) lies 7.28 eV above the valence-band top and 1.39 eV below the conduction-band bottom. (+1/0) lies 7.95 eV above the valence-band top and 0.71 eV below the conduction-band bottom. (0/−1) isn't settled, and came out 8.12 eV above the valence-band top and 0.55 eV below the conduction-band bottom. (−1/−2) isn't settled, and came out 8.47 eV above the valence-band top and 0.20 eV below the conduction-band bottom.", "Counting from the valence-band top, the study from r²SCAN's energies, in the same gap, has (+2/+1) at 6.70 eV; (+1/−1) unsettled at 8.04 eV; (−1/−2) at 8.34 eV. That study's energy at a charge of +1 isn't plain r²SCAN's, whose self-interaction tends to spread a carrier. The trapped electron's energy is taken from its orbital, as calculated in the same structure without that carrier. Not all of that study's levels are settled.", "At a charge of +2, it has 8 F at 2.55 Å. At a charge of +1, with one unpaired electron and 49% of the atoms' spin on one Sr and two Ba, it has 8 F at 2.53 to 2.59 Å. At a charge of 0, with two unpaired electrons and 59% of the atoms' spin on three Ba, it has 8 F at 2.58 to 2.68 Å. At a charge of −1, with one unpaired electron and 65% of the atoms' spin on five Ba, it has 8 F at 2.61 to 2.66 Å. At a charge of −2, with two unpaired electrons and 72% of the atoms' spin on seven Ba, it has 8 F at 2.64 Å.", "With self-interaction taken out, the study in r²SCAN traps an electron 1.96 eV from the conduction-band bottom, at a charge of +1. Methods can differ by half an eV or more on such a carrier, even on one structure.", "That near the conduction-band bottom, and at so high a charge, (−1/−2) may not lie in the gap at all, given the error of the correction for the cell's size. At a charge of −1 or −2 the defect has more electrons than its kind usually holds. The extra electrons may be trapped on the host's atoms beside it, and no run shows whether they would be lower if trapped far away.", "In r²SCAN another spin lay about as low at a charge of −2. The hybrid wasn't run with that spin, so such a charge may be more stable than it seems here.", "HSE06 often makes so wide a gap too narrow, by a few tenths of an eV or, in the widest, by over 2 eV, so levels may lie further from one edge or both than is given, and one just inside the true gap may be missed."], "on_the_method": {"known_error": "This sort of defect wasn't checked systematically, but donors' levels deeper than 0.1 eV were 0.3 eV from measured ones on average, and anion vacancies' 0.5 eV."}}, "run_times": {"this_property": ["Our DFT code, r²SCAN single point (9 atoms, 64 k-points): 6 s on 4 vCPUs (AMD EPYC).", "Our DFT code, HSE06 single point with band energies (9 atoms, 75 k-points, bands at 4 k-points): 39 s on 16 vCPUs (AMD EPYC).", "Our DFT code, r²SCAN single point with band energies (9 atoms, 147 k-points, bands at 4 k-points): 7 s on 4 vCPUs (AMD EPYC).", "Our DFT code, r²SCAN DFPT Γ-point phonons, permittivity and Born charges with their ground state (9 atoms, 64 k-points, further k-points of its own for the field's response): 15 s on 16 vCPUs (AMD EPYC).", "pydefect, finite-size charge corrections, 33 runs: 2 to 4 s each on 4 vCPUs, summing to 76 s.", "Its runs, timed or not, include those on the perfect crystal, and the semilocal search for the defect's structures."]}}